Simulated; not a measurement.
{"formula": "BaSrNi3", "space_group": "P3m1", "property": "electric field gradients and quadrupole couplings", "method": {"name": "r²SCAN+rVV10", "program": "our DFT code", "known_error": "In our tests on 74 crystals, none a known magnet or with a U, 83 quadrupole couplings lay typically 10% from the measured ones, but small ones can be far off, and in four salts with nearly degenerate d orbitals Fe's Mössbauer splittings were mostly 1.6 to 3 times too large."}, "notes": ["The gradients are for atoms at rest. Vzz is the tensor's principal value of largest size. A coupling is the size of eQVzz/h, for the isotope's tabulated quadrupole moment Q (Stone, IAEA, INDC(NDS)-0833, 2021). A site's number counts its element's sites in the structure's order.", "The gradients are those of the magnetic state, whose order, uneven filling of the orbitals or slight distortion can give a site a gradient or an asymmetry that the structure's symmetry forbids. Where it makes a site's atoms differ, the largest is given. An NQR line leaves out the hyperfine field of that order, which would split it."], "caution": "Some of these results are doubtful; see the notes after them.", "structure": {"cell": {"a": 4.097, "c": 8.905}, "sites": [["Ba", "1a", 0, 0, 0], ["Sr", "1b", "1/3", "2/3", 0.4537], ["Ni", "1a", 0, 0, 0.6895], ["Ni", "1b", "1/3", "2/3", 0.7598], ["Ni", "1c", "2/3", "1/3", 0.7192]], "relaxed_in": "r²SCAN+rVV10", "starting_structure": "a calculated one from the Open Quantum Materials Database"}, "values": {"sites": {"Ba": {"Vzz_1e21_V_per_m2": -12.3, "asymmetry": 0.0, "Vzz_axis": "along c (towards a neighbouring Ni)", "isotope": "137Ba", "quadrupole_coupling_size_MHz": 70.1, "highest_NQR_line_MHz": 35.1}, "Sr": {"Vzz_1e21_V_per_m2": -4.87, "asymmetry": 0.0, "isotope": "87Sr", "quadrupole_coupling_size_MHz": 35.9, "highest_NQR_line_MHz": 5.98}, "Ni1": {"Vzz_1e21_V_per_m2": 2.65, "asymmetry": 0.0, "isotope": "61Ni", "quadrupole_coupling_size_MHz": 10.4, "highest_NQR_line_MHz": 5.19}, "Ni2": {"Vzz_1e21_V_per_m2": 3.45, "asymmetry": 0.0, "isotope": "61Ni", "quadrupole_coupling_size_MHz": 13.5, "highest_NQR_line_MHz": 6.75}, "Ni3": {"Vzz_1e21_V_per_m2": -1.23, "asymmetry": 0.0, "isotope": "61Ni", "quadrupole_coupling_size_MHz": 4.83, "highest_NQR_line_MHz": 2.41}}}, "ground_state": {"method": "r²SCAN+rVV10", "program": "our DFT code", "energy_above_hull_meV_per_atom": 5, "magnetic_order": "ferromagnetic", "kind_of_order_is_decided_in_this_method": false}, "notes_on_the_results": {"notes": ["The gradient at Ni1, Ni2 and Ni3 is less sure than the known error says. In our repeats of gradients over 0.3 × 10²¹ V/m² that passed our other checks, our DFT code's and VASP's sizes differed by over a quarter at 17 of 48 sites of Ni and 12 of 44 of Ir, against 4% of all others.", "At Sr, Ni1, Ni2 and Ni3, a coarser mesh of k-points may change the gradient by up to a quarter, or by 0.04 × 10²¹ V/m² where it is small.", "The remaining notes are on the crystal's structure and ground state.", "The magnetic order is undecided, since the lowest states are too close to rank with confidence. DFT often gives a metal weak moments that the real one lacks, so this one's may not be real."]}, "run_times": {"this_property": ["Our DFT code, r²SCAN+rVV10 single point with electric field gradients, 2 runs (5 atoms, spin-polarised): 78 s (1,701 k-points) and 2.1 min (3,600 k-points) on 16 vCPUs (AMD EPYC)."]}}